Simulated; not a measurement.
{"title": "HF replacing OH on (*Si)₃Si(OH), with H₂O as the proton's relay, on Si(111), with one OH on each top Si atom", "sort": "exchange of an end group", "process": "chemical etching, by neutral molecules or atoms in a vacuum, with no ions, light or solvent", "equation": "(*Si)₃Si(OH) + HF(g) + H₂O(g) → (*Si)₃SiF + H₂O(g) + H₂O(g)", "notation": "A star marks an atom that is bound to the rest of the solid, a dot a dangling bond, and (g) one molecule or atom in the gas.", "surface": "Si(111), with one OH on each top Si atom.", "molecules": ["HF, hydrogen fluoride", "H₂O, water"], "series": [{"series": "A molecule breaks one of a surface atom's bonds (the etchant: HF; the surface: Si(111), with one OH on each top Si atom; the site: 1; the bond: to OH; the atom's end groups: (OH); the atom's bonds to the solid: 3)", "what_changes": "the proton's relay", "here": "H₂O"}, {"series": "A molecule breaks one of a surface atom's bonds (the etchant: HF; the proton's relay: H₂O; the atom's end groups: (OH); the atom's bonds to the solid: 3; the kind of bond: an end group's)", "what_changes": "the surface and its site", "here": "Si(111), with one OH on each top Si atom; site 1; (*Si)₃Si(OH); bond to OH"}], "method": {"slab": "The slab was cut from the bulk crystal, with 3 bilayers and an H-capped back. The lowest bilayer and its H are held. The best arrangements from annealing with the learned potential PET-MAD-S were at most 0.01 eV lower in DFT. For this record DFT relaxed all but the 27 held atoms of the slab's 81 (Si₅₄H₁₈O₉), in a periodic cell of 11.53 by 11.53 Å at 120° (1.15 nm²) that is 27.5 Å high. The cell's sides and the held atoms' places were set beforehand, with our DFT code, another plane-wave PAW code.", "dft": "Plane-wave PAW DFT in VASP 6.6.1, with a cutoff of 500 eV, a 2×2 mesh of k-points shifted from Γ by 0.5 and 0.5 of a step, Gaussian smearing of 0.01 eV and a dipole correction. Each gas is one molecule in a box, at the same cutoff. The PAW datasets are VASP's F_GW_new, H_GW, O_GW_new and Si, whose projectors are applied in real space on slabs. Structures were converged on r²SCAN+rVV10's own forces, to 0.03 eV/Å unless a doubt says otherwise, by our optimiser, in which a learned potential only chooses the next point. Each energy is then a single point from a fresh start, with its total moment held at a whole number. Where a closed shell on a slab had orbitals that polarise easily, or a narrow gap, a start with opposed moments was tried too, and a triplet if that won, if the gap was narrow or, in r²SCAN+rVV10, if one atom had filled and empty levels close together. A molecule with a small gap was tried at other total moments. Other methods began from r²SCAN+rVV10's moments, and on a slab kept an open shell's total. The lowest state is given, and that search can miss a lower one. The values in HSE06-D3(BJ), rev-vdW-DF2 and RPBE are such single points on r²SCAN+rVV10's structures, and not those methods' own minima or saddles. RPBE has no dispersion term, so can put a state that dispersion binds, as it does a large adsorbed molecule, far too high. Short launches in RPBE start each run, seed its spins, and print the charges of r²SCAN+rVV10's orbitals, which they then hold still. Their energies and forces, of which VASP can warn, aren't used. HSE06's exact exchange is on VASP's coarser grid (PRECFOCK = Fast), which by an estimate puts about 1% of such cases off by 0.02 to 0.05 eV, or over 10% of a small value.", "search": "Paths were searched with the potential PET-MAD (PET-MAD-S 1.6, learned from r²SCAN without spin), with D3(BJ) added. From 1 choice of reacting atoms it relaxed 179 poses with the bonds half made, tried to climb from 28 of them to saddles, and drove the bonds from 16 other starts, and found 31 paths, repeats included. 9 of the lowest paths were then tried in DFT. The record gives one that runs downhill from the gas if there is one, and otherwise the lowest, preferring those without side reactions. Each saddle has a negative curvature in DFT, and was followed down on both sides. A lower path, or another reaction altogether, may exist. Any barrier between the gas and the path's start wasn't searched for in DFT. Beside those counts, a second search from 40 new starts, with another learned potential, offered DFT two further paths. The lowest product was also sought by a second search, from new starts. Adsorbed forms were then sought again, by 236 relaxations on PET-MAD, this time also keeping those in which a proton passes to a base. DFT relaxed 1 of the new forms, which gave the adsorbed complex.", "clusters": "A value “on a cluster” is the slab's in HSE06-D3(BJ), plus the named method's less HSE06-D3(BJ)'s on H13FO2Si4, which is cut from each structure around the reacting atoms, with H on its 9 cut bonds. A gas is its own cluster. Those runs are PySCF's, all-electron and scalar-relativistic (X2C), with density fitting and no counterpoise correction. The functionals are in x2c-TZVPPall with added diffuse functions, and the VV10 and rVV10 terms are evaluated on densities that were converged without them. CCSD(T) is on restricted Hartree–Fock orbitals in x2c-TZVPPall, with a frozen core, and without the empty natural orbitals that MP2 and HSE06 hardly fill. MP2 adds those orbitals and the step to x2c-QZVPPall with diffuse functions, without extrapolating. Whatever the cluster leaves out, such as most of a molecule's binding by dispersion, stays the hybrid's. As a test of the cut, the change from r²SCAN+rVV10 to HSE06-D3(BJ) in the barrier differs by 0.00 eV between cluster and slab, or 0% of that value. In six steps of deposition, ωB97M-V's values on a cluster lay a mean 0.07 eV (6%) from its values on the whole slab in our DFT code, mostly binding more, and 0.19 eV (25%) for one adsorption.", "zero_point_terms": "They are harmonic, from the vibrations of 11 atoms at and around the reacting bonds, with all the others held. DFT's are from central differences of 0.03 Å, which soften the turning of an X–H, so that a free H₂'s or HF's reads up to about 200i cm⁻¹. "}, "known_errors": ["Where 17 saddles from the same search were set against experiments, mostly for small molecules on silicon and metals, r²SCAN+rVV10's energy from the gas was off by 0.38 eV on average (70% of their mean size), and too low in 16. Against seven measured activation energies of eliminations from silanes, halodisilanes and germanes in the gas, r²SCAN+rVV10 with zero-point terms was off by 0.18 eV on average (8%), and missed our mark on the changes between like reactions (0.28 eV off, or about 100% of their mean size). On those molecules ωB97M-V (7%) and CCSD(T) (5%) met our marks. The highest step of one atom's removal didn't predict the measured activation energies of eight whole etches of Si and SiO₂, and missed our mark. Three of those, all by halogens or their atoms, had a stage for which no path to a stable product was found, and the other five were off by 0.8 eV on average (about 80%). These checks, and any counts of repeated searches, are from calculations in our DFT code, another code. The quickest 26 of 28 steps that were searched afresh in both codes had the same sort of outcome, though in one a search found only a part of the path. Their r²SCAN+rVV10 barriers and other energies differed by a mean 0.018 eV (under 2%), and by at most 0.05 eV but for two reaction energies (0.13 and 0.28 eV), whose searches probably found different products. The other 2 weren't compared.", "In a random 44 steps with a whole barrier, a harder search from another seed moved that by a mean 0.04 eV (3%), and lowered no highest saddle by over 0.05 eV, but in two it found only a barrier 0.3 or 0.5 eV (5 or 48%) higher. Of eight with a partial or stray path, it lowered one by 1.05 eV (75% of those barriers' mean). Of 11 with no barrier, it gave a saddle in one. ", "Energies are electronic ones, extrapolated to no smearing, with no zero-point, thermal or entropy terms and no spin–orbit coupling. They hold for this slab and coverage, and the slab's size wasn't varied for this case.", "A lower adsorbed form may still lie nearby. "], "doubts": ["The full, ordered layer is an idealised ending.", "Some of these results are doubtful; see the notes after them."], "reacting_bonds": {"mechanism_searched": "The reacting Si atom gains F, and the O atom from which it parts gains H. The proton goes by way of H₂O, which takes it and gives up one of its own.", "site_and_mechanism": "by a relay", "bonds_to_form": ["Si46–F82", "O84–H83", "O64–H85"], "bonds_to_break": ["F82–H83", "O84–H85", "Si46–O64"]}, "outcome": "Two saddles were found on the path. The step's largest rise is from the adsorbed complex to the products apart.", "values": [{"quantity": "barrier", "definition": "The energy of saddle 1 less that of the adsorbed complex. It's the path's largest rise from a minimum to a later saddle. The path itself starts 0.58 eV above the latter, and no barrier between those two was calculated.", "eV": {"r²SCAN+rVV10": 0.89, "CCSD(T) on a cluster": 1.06, "HSE06-D3(BJ)": 1.03, "rev-vdW-DF2": 0.87, "RPBE": 1.1, "ωB97M-V on a cluster": 0.91}, "agreement": "The slab's 3 methods with dispersion span 0.16 eV, or 18% of r²SCAN+rVV10's value.", "zero_point_term_to_add_eV": {"r²SCAN+rVV10": 0.02}}, {"quantity": "saddle's energy from the gas", "definition": "The energy of saddle 1 less that of the reactants apart. It's negative where the saddle lies below the gas's level.", "eV": {"r²SCAN+rVV10": -0.9, "CCSD(T) on a cluster": -0.41, "HSE06-D3(BJ)": -0.6, "rev-vdW-DF2": -0.84, "RPBE": 0.28, "ωB97M-V on a cluster": -0.62}, "agreement": "The slab's 3 methods with dispersion agree on the sign, and span 0.30 eV, or 33% of r²SCAN+rVV10's value. RPBE, without dispersion, has the opposite sign to r²SCAN+rVV10.", "zero_point_term_to_add_eV": {"r²SCAN+rVV10": 0.2}}, {"quantity": "reverse barrier", "definition": "The energy of saddle 1 less that of the path's end. It's the largest such rise on the way back from the path's end.", "eV": {"r²SCAN+rVV10": 0.63, "CCSD(T) on a cluster": 0.95, "HSE06-D3(BJ)": 0.78, "rev-vdW-DF2": 0.6, "RPBE": 1.13, "ωB97M-V on a cluster": 0.78}, "agreement": "The slab's 3 methods with dispersion span 0.18 eV, or 29% of r²SCAN+rVV10's value.", "zero_point_term_to_add_eV": {"r²SCAN+rVV10": -0.01}}, {"quantity": "largest rise", "definition": "Each method's own largest rise from one state to a later one, between the reactants and the products, among the states that it calculated. In r²SCAN+rVV10 it's from the adsorbed complex to the products apart.", "eV": {"r²SCAN+rVV10": 1.49, "CCSD(T) on a cluster": 1.18, "HSE06-D3(BJ)": 1.37, "rev-vdW-DF2": 1.43, "RPBE": 1.1, "ωB97M-V on a cluster": 1.23}, "agreement": "The slab's 3 methods with dispersion span 0.12 eV, or 8% of r²SCAN+rVV10's value.", "zero_point_term_to_add_eV": {"r²SCAN+rVV10": -0.17}}, {"quantity": "adsorption energy", "definition": "The energy of the adsorbed complex less that of the reactants apart. It's negative where the gas binds, before it reacts. Only places near the reacting sites were searched.", "eV": {"r²SCAN+rVV10": -1.79, "CCSD(T) on a cluster": -1.47, "HSE06-D3(BJ)": -1.63, "rev-vdW-DF2": -1.71, "RPBE": -0.82, "ωB97M-V on a cluster": -1.52}, "agreement": "The slab's 3 methods with dispersion agree on the sign, and span 0.16 eV, or 9% of r²SCAN+rVV10's value. RPBE, without dispersion, has the same sign as r²SCAN+rVV10.", "zero_point_term_to_add_eV": {"r²SCAN+rVV10": 0.18}}, {"quantity": "reaction energy", "definition": "The energy of the products apart less that of the reactants apart. It's negative where the step releases energy. The surface after was relaxed from this path's end, and may not be in its lowest form.", "eV": {"r²SCAN+rVV10": -0.31, "CCSD(T) on a cluster": -0.28, "HSE06-D3(BJ)": -0.26, "rev-vdW-DF2": -0.28, "RPBE": -0.37, "ωB97M-V on a cluster": -0.3}, "agreement": "The slab's 3 methods with dispersion agree on the sign, and span 0.05 eV, or 16% of r²SCAN+rVV10's value. RPBE, without dispersion, has the same sign as r²SCAN+rVV10.", "zero_point_term_to_add_eV": {"r²SCAN+rVV10": 0.02}}, {"quantity": "reaction energy before anything leaves", "definition": "The energy of the path's end less that of the reactants apart.", "eV": {"r²SCAN+rVV10": -1.53, "CCSD(T) on a cluster": -1.36, "HSE06-D3(BJ)": -1.38, "rev-vdW-DF2": -1.44, "RPBE": -0.84, "ωB97M-V on a cluster": -1.4}, "agreement": "The slab's 3 methods with dispersion agree on the sign, and span 0.15 eV, or 10% of r²SCAN+rVV10's value. RPBE, without dispersion, has the same sign as r²SCAN+rVV10.", "zero_point_term_to_add_eV": {"r²SCAN+rVV10": 0.21}}, {"quantity": "desorption energy of what leaves", "definition": "The energy of the products apart less that of the path's end. It includes the surface's relaxation afterwards, and no barrier to it was searched for.", "eV": {"r²SCAN+rVV10": 1.23, "CCSD(T) on a cluster": 1.07, "HSE06-D3(BJ)": 1.12, "rev-vdW-DF2": 1.15, "RPBE": 0.47, "ωB97M-V on a cluster": 1.1}, "agreement": "The slab's 3 methods with dispersion agree on the sign, and span 0.11 eV, or 9% of r²SCAN+rVV10's value. RPBE, without dispersion, has the same sign as r²SCAN+rVV10.", "zero_point_term_to_add_eV": {"r²SCAN+rVV10": -0.2}}], "rate_constants": {"about": "log₁₀ of rates in s⁻¹ over one saddle at one site, by harmonic transition-state theory. Each takes its method's energies, and r²SCAN+rVV10's quantum vibrations of the atoms that the zero-point terms cover, with those under 50 cm⁻¹ raised to that. The spread is that of the methods with dispersion. It isn't the whole error, since tunnelling, other paths, anharmonic motion and the other atoms' entropy are left out. None is given where a barrier is too low for the theory, or from a molecule that the method binds by under 3kT. They haven't been checked against measurements, and aren't rates of growth or etching.", "tables": [{"of": "From the adsorbed complex over saddle 1. The molecule can desorb instead, so this doesn't rank gases by how readily they react. The products lie above this saddle, so the whole step can be far slower.", "rates": [{"celsius": 25, "log10_per_second": {"r²SCAN+rVV10": -3.0, "CCSD(T) on a cluster": -5.8, "HSE06-D3(BJ)": -5.4, "rev-vdW-DF2": -2.7, "RPBE": -6.6, "ωB97M-V on a cluster": -3.2}, "spread_in_decades": 3.1}, {"celsius": 250, "log10_per_second": {"r²SCAN+rVV10": 3.7, "CCSD(T) on a cluster": 2.2, "HSE06-D3(BJ)": 2.4, "rev-vdW-DF2": 3.9, "RPBE": 1.7, "ωB97M-V on a cluster": 3.6}, "spread_in_decades": 1.7}, {"celsius": 600, "log10_per_second": {"r²SCAN+rVV10": 7.3, "CCSD(T) on a cluster": 6.4, "HSE06-D3(BJ)": 6.5, "rev-vdW-DF2": 7.4, "RPBE": 6.1, "ωB97M-V on a cluster": 7.3}, "spread_in_decades": 1.0}]}, {"of": "Backwards from the path's end over saddle 1. The molecule can desorb instead, so this doesn't rank gases by how readily they react.", "rates": [{"celsius": 25, "log10_per_second": {"r²SCAN+rVV10": 0.8, "CCSD(T) on a cluster": -4.5, "HSE06-D3(BJ)": -1.8, "rev-vdW-DF2": 1.4, "RPBE": -7.6, "ωB97M-V on a cluster": -1.7}, "spread_in_decades": 5.9}, {"celsius": 250, "log10_per_second": {"r²SCAN+rVV10": 4.9, "CCSD(T) on a cluster": 1.9, "HSE06-D3(BJ)": 3.4, "rev-vdW-DF2": 5.2, "RPBE": 0.1, "ωB97M-V on a cluster": 3.4}, "spread_in_decades": 3.3}, {"celsius": 600, "log10_per_second": {"r²SCAN+rVV10": 6.9, "CCSD(T) on a cluster": 5.1, "HSE06-D3(BJ)": 6.1, "rev-vdW-DF2": 7.2, "RPBE": 4.1, "ωB97M-V on a cluster": 6.1}, "spread_in_decades": 2.1}]}]}, "notes": ["A separate search over sites and conformers found no product of this equation alone that lies more than 0.05 eV below this path's."], "states": {"about": "All of these are r²SCAN+rVV10's, unless a key names another method. An atom's number is its place in the cell, and a bonded neighbour is any atom within about 1.3 times the sum of the covalent radii, which at a saddle can be a mere contact. Energies count from the surface before the step, with any arriving gas far away. An imaginary wavenumber is from DFT's curvature along a direction that the optimiser's model gave, so its size is roughly a lower limit. Stiff vibrations are the harmonic ones above 1300 cm⁻¹, of the atoms around the reacting bonds alone. A slab's gap and edges are those of the whole thin slab at its k-points, surface states and underside included, so they aren't the material's own. Those points omit Γ, so they can overstate even the slab's gap, and serve only to compare states. Where a molecule has no bound empty level, its LUMO is a state of its box. The dipole is the whole cell's, and is positive where its positive end is on top. Bader's charges are left out where their basins were doubtful, and on a slab with covalent bonds between like atoms, where their signs can mislead. Hirshfeld's are on another scale, and are usually several times smaller. ", "in_order": [{"state": "the surface before the step", "is": "a minimum", "lengths_Å": {"Si46–O64": 1.67}, "stiff_vibrations_per_cm": [3772], "bonded_neighbours_Å": {"Si46": "O64 1.67, Si45 2.34, Si37 2.35, Si43 2.35", "O64": "H65 0.96, Si46 1.67"}, "hirshfeld_charges_e": {"Si46": 0.15, "O64": -0.3}, "gap_eV": {"r²SCAN+rVV10": 1.3, "HSE06-D3(BJ)": 1.74}, "band_edges_from_the_vacuum_eV": {"r²SCAN+rVV10": {"highest_filled": -4.56, "lowest_empty": -3.26}, "HSE06-D3(BJ)": {"highest_filled": -4.91, "lowest_empty": -3.17}}, "dipole_e_Å": 0.24}, {"state": "the first arriving gas", "is": "a molecule of HF", "lengths_Å": {"F82–H83": 0.92}, "stiff_vibrations_per_cm": [4055], "bonded_neighbours_Å": {"F82": "H83 0.92", "H83": "F82 0.92"}, "hirshfeld_charges_e": {"F82": -0.22, "H83": 0.22}, "homo_lumo_gap_eV": {"r²SCAN+rVV10": 9.72, "HSE06-D3(BJ)": 10.73}}, {"state": "the second arriving gas", "is": "a molecule of H₂O", "lengths_Å": {"O84–H85": 0.96}, "stiff_vibrations_per_cm": [1629, 3778, 3882], "bonded_neighbours_Å": {"O84": "H85 0.96, H86 0.96", "H85": "O84 0.96"}, "hirshfeld_charges_e": {"O84": -0.31, "H85": 0.15}, "homo_lumo_gap_eV": {"r²SCAN+rVV10": 7.19, "HSE06-D3(BJ)": 7.95}}, {"state": "the adsorbed complex", "is": "a minimum off the path, the lowest that was found with the gas whole, which may lie at another site", "energy_eV": -1.79, "lengths_Å": {"O84–H83": 3.1, "F82–H83": 1.05, "O84–H85": 0.98, "H83–O64": 1.33, "O84–H65": 1.47}, "stiff_vibrations_per_cm": [1458, 1666, 1844, 2386, 3454, 3472], "bonded_neighbours_Å": {"O64": "H65 1.04, Si46 1.69", "H65": "O64 1.04", "F82": "H83 1.05", "H83": "F82 1.05", "O84": "H86 0.98, H85 0.98", "H85": "O84 0.98"}, "hirshfeld_charges_e": {"O64": -0.24, "H65": 0.11, "F82": -0.18, "H83": 0.11, "O84": -0.23, "H85": 0.12}, "gap_eV": {"r²SCAN+rVV10": 1.3, "HSE06-D3(BJ)": 1.73}, "dipole_e_Å": -0.13}, {"state": "the path's start", "is": "a minimum", "energy_eV": -1.21, "lengths_Å": {"Si46–F82": 3.32, "O84–H83": 1.41, "O64–H85": 1.81, "F82–H83": 1.01, "O84–H85": 0.98, "Si46–O64": 1.69}}, {"state": "saddle 1", "is": "a saddle", "energy_eV": -0.9, "lengths_Å": {"Si46–F82": 2.14, "O84–H83": 1.05, "O64–H85": 1.6, "F82–H83": 1.44, "O84–H85": 1.02, "Si46–O64": 1.72}, "angles_deg": {"H83–F82–Si46": 103, "O64–Si46–F82": 77, "F82–H83–O84": 150, "H85–O84–H83": 95, "O84–H85–O64": 149, "Si46–O64–H85": 110}, "imaginary_wavenumber_per_cm": 204, "stiff_vibrations_per_cm": [1399, 1612, 1677, 2422, 2811, 2988, 3617], "bonded_neighbours_Å": {"Si46": "O64 1.72, F82 2.14, Si45 2.35, Si43 2.38, Si37 2.41", "O64": "H65 0.97, Si46 1.72", "F82": "Si46 2.14", "H83": "O84 1.05", "O84": "H86 1.01, H85 1.02, H83 1.05", "H85": "O84 1.02"}, "hirshfeld_charges_e": {"Si46": 0.17, "O64": -0.25, "F82": -0.21, "H83": 0.12, "O84": -0.14, "H85": 0.14}, "gap_eV": {"r²SCAN+rVV10": 1.29, "HSE06-D3(BJ)": 1.73}, "dipole_e_Å": 0.31}, {"state": "intermediate 1", "is": "a minimum", "energy_eV": -1.23, "lengths_Å": {"Si46–F82": 1.76, "O84–H83": 1.01, "O64–H85": 1.41, "F82–H83": 2.36, "O84–H85": 1.08, "Si46–O64": 1.75}}, {"state": "saddle 2", "is": "a saddle", "energy_eV": -1.09, "lengths_Å": {"Si46–F82": 1.65, "O84–H83": 0.97, "O64–H85": 0.99, "F82–H83": 3.0, "O84–H85": 1.73, "Si46–O64": 2.47}, "angles_deg": {"H83–F82–Si46": 105, "O64–Si46–F82": 68, "F82–H83–O84": 93, "H85–O84–H83": 113, "O84–H85–O64": 167, "Si46–O64–H85": 104}, "stiff_vibrations_per_cm": [1630, 1664, 3272, 3576, 3605, 3650], "bonded_neighbours_Å": {"Si46": "F82 1.65, Si43 2.36, Si45 2.36, Si37 2.38", "O64": "H65 0.97, H85 0.99", "F82": "Si46 1.65", "H83": "O84 0.97", "O84": "H83 0.97, H86 0.97", "H85": "O64 0.99"}, "hirshfeld_charges_e": {"Si46": 0.18, "O64": -0.27, "F82": -0.18, "H83": 0.12, "O84": -0.27, "H85": 0.1}, "gap_eV": {"r²SCAN+rVV10": 1.31, "HSE06-D3(BJ)": 1.75}, "dipole_e_Å": -0.04}, {"state": "the path's end", "is": "a minimum", "energy_eV": -1.53, "lengths_Å": {"Si46–F82": 1.64, "O84–H83": 0.96, "O64–H85": 0.98, "F82–H83": 2.03, "O84–H85": 1.83, "Si46–O64": 4.37}, "stiff_vibrations_per_cm": [1660, 1694, 3439, 3621, 3679, 3801], "bonded_neighbours_Å": {"Si46": "F82 1.64, Si45 2.34, Si43 2.35, Si37 2.35", "O64": "H65 0.97, H85 0.98", "F82": "Si46 1.64", "H83": "O84 0.96", "O84": "H83 0.96, H86 0.97", "H85": "O64 0.98"}, "hirshfeld_charges_e": {"Si46": 0.16, "O64": -0.25, "F82": -0.18, "H83": 0.14, "O84": -0.27, "H85": 0.12}, "gap_eV": {"r²SCAN+rVV10": 1.29, "HSE06-D3(BJ)": 1.73}, "dipole_e_Å": -0.25}, {"state": "the surface after the step", "is": "a minimum", "lengths_Å": {"Si46–F82": 1.63}, "bonded_neighbours_Å": {"Si46": "F82 1.63, Si45 2.34, Si37 2.35, Si43 2.35", "F82": "Si46 1.63"}, "hirshfeld_charges_e": {"Si46": 0.17, "F82": -0.2}, "gap_eV": {"r²SCAN+rVV10": 1.3, "HSE06-D3(BJ)": 1.74}, "band_edges_from_the_vacuum_eV": {"r²SCAN+rVV10": {"highest_filled": -4.77, "lowest_empty": -3.46}, "HSE06-D3(BJ)": {"highest_filled": -5.12, "lowest_empty": -3.38}}, "dipole_e_Å": 0.1}, {"state": "the first leaving gas", "is": "a molecule of H₂O", "lengths_Å": {"O64–H85": 0.96}, "stiff_vibrations_per_cm": [1637, 3783, 3886], "bonded_neighbours_Å": {"O64": "H65 0.96, H85 0.96", "H85": "O64 0.96"}, "hirshfeld_charges_e": {"O64": -0.31, "H85": 0.15}, "homo_lumo_gap_eV": {"r²SCAN+rVV10": 7.19, "HSE06-D3(BJ)": 7.95}}, {"state": "the second leaving gas", "is": "a molecule of H₂O", "lengths_Å": {"O84–H83": 0.96}, "stiff_vibrations_per_cm": [1630, 3778, 3881], "bonded_neighbours_Å": {"H83": "O84 0.96", "O84": "H86 0.96, H83 0.96"}, "hirshfeld_charges_e": {"H83": 0.15, "O84": -0.31}, "homo_lumo_gap_eV": {"r²SCAN+rVV10": 7.2, "HSE06-D3(BJ)": 7.95}}]}, "structures": {"about": "Positions in Å of the reacting groups and the atoms that hold them, with the vacuum along +z. The minima and saddles are r²SCAN+rVV10's. The slab is periodic in its plane, so two bonded atoms may be printed a cell apart.", "the path's start": "Si37 5.77 5.56 13.62; Si43 1.95 5.50 13.89; Si45 3.83 2.18 13.81; Si46 3.96 4.41 14.55; O64 4.37 4.46 16.19; H65 5.32 4.65 16.33; F82 1.82 3.21 16.78; H83 1.90 4.13 17.19; O84 2.34 5.38 17.69; H85 3.25 5.29 17.33; H86 1.99 6.18 17.27", "saddle 1": "Si37 5.67 5.48 13.67; Si43 1.96 5.50 13.83; Si45 3.84 2.17 13.79; Si46 3.83 4.32 14.72; O64 4.51 4.56 16.28; H65 5.44 4.83 16.28; F82 2.31 3.59 16.03; H83 2.11 4.69 16.92; O84 2.49 5.50 17.47; H85 3.46 5.33 17.21; H86 2.22 6.37 17.03", "saddle 2": "Si37 5.73 5.54 13.90; Si43 1.91 5.56 13.91; Si45 3.86 2.23 13.69; Si46 3.80 4.37 14.68; O64 4.20 5.90 16.58; H65 4.55 6.80 16.69; F82 3.54 3.64 16.13; H83 1.22 5.10 17.35; O84 1.80 5.74 17.79; H85 3.39 5.79 17.13; H86 1.57 6.59 17.38", "the path's end": "Si37 5.77 5.56 13.87; Si43 1.91 5.54 13.80; Si45 3.85 2.17 13.76; Si46 3.83 4.39 14.50; O64 6.47 5.78 17.69; H65 6.58 6.64 17.24; F82 3.76 4.24 16.13; H83 3.36 5.36 17.77; O84 3.73 6.18 18.12; H85 5.51 5.80 17.89; H86 3.37 6.85 17.52"}, "notes_on_the_results": {"doubts": ["The path's start lies 0.58 eV above the adsorbed complex. No path up to it was converged, so a higher saddle may lie there."]}, "run_times": ["search for the step's paths with the learned potential PET-MAD and D3(BJ) (86 atoms): 6,032 s on 16 vCPUs (AMD EPYC).", "starts for a second search with the learned potential PET-MAD and D3(BJ) (86 atoms): 403 s on 8 vCPUs (AMD EPYC).", "searches for saddles and their ends with a learned potential, and not DFT (86 atoms): 96 s on one shared H100.", "single points on a second search's paths with the learned potential PET-MAD and D3(BJ) (86 atoms): 342 s on 4 vCPUs (AMD EPYC).", "search for the lowest product with the learned potential PET-MAD and D3(BJ), 2 runs (83 to 86 atoms): 170 to 242 s each on 16 vCPUs (AMD EPYC, Intel Xeon).", "first guesses at the step's saddles with the learned potential PET-MAD and D3(BJ) (83 atoms): 355 s on 16 vCPUs (AMD EPYC).", "relaxations with a learned potential, and not DFT (80 atoms): 21 s on one shared H100.", "checks of the proposed structures with the learned potential PET-MAD and D3(BJ) (83 atoms): 23 s on 8 vCPUs (AMD EPYC).", "search for adsorbed complexes with the learned potential PET-MAD and D3(BJ), 2 runs (86 atoms): 570 to 584 s each on 16 vCPUs (AMD EPYC, Intel Xeon).", "single points of a molecule or a capped cluster in HSE06-D3(BJ), ωB97M-V, r²SCAN+rVV10, in a triple-zeta basis, in PySCF, 10 runs (2 to 20 atoms): 8 to 122 s each on 8 vCPUs (AMD EPYC).", "CCSD(T) of a molecule or a capped cluster in a triple-zeta basis, with MP2 in a quadruple-zeta one, in PySCF, 6 runs (2 to 15 atoms): 5 to 83 s each on 8 vCPUs (AMD EPYC).", "CCSD(T) of a molecule or a capped cluster in a triple-zeta basis, with MP2 in a quadruple-zeta one, in PySCF, 4 runs (20 atoms): 415 to 458 s each on 16 vCPUs (AMD EPYC, Intel Xeon)."]}